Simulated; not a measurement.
{"step": "cyclo[CH(SiCl3)CHCHCHCH]* → (Cp)* + SiCl3*", "abbreviations": {"Cp": "cyclopentadienyl, C5H5"}, "face": "Ti₅Si₃(0001)", "about": "Part of a network of reactions for the thermal atomic layer deposition of Ti5Si3 on itself. The slab was cut from the crystal at rev-vdW-DF2's lattice (a = 7.444, c = 5.105 Å), and is 7.7 Å thick, with its lowest 53% of atoms held and Si and Ti outermost. In rev-vdW-DF2 it had the lowest surface energy of 13 endings of 3 low-index faces that aren't polar, each in its smallest cell, at chemical potentials midway between those of the film's equilibria with its two neighbouring solids. It's a magnet in rev-vdW-DF2, with up to 0.3 μB on an atom, and the learned potentials that proposed its structures take no spin. In rev-vdW-DF2's tests of this slab with Cl, CO and an adatom, a finer k-mesh than the energies' moved an energy of adsorption by up to 0.005 eV (0.2%), and more held layers by 0.08 eV (3.8%), where the percentages are of those energies' mean size. The moments lie in the slab's held underside, and the calculated crystal has none. They vary by a few μB a cell with the method and the k-mesh, at little cost in energy. r²SCAN+rVV10 would make the clean slab a stronger magnet, and 10 meV an atom lower than without spin, but that state isn't used.", "method": "Plane-wave PAW DFT in our DFT code. rev-vdW-DF2 made the structures and vibrations, from starts that learned potentials proposed, and r²SCAN+rVV10, optB88-vdW and RPBE are single points on those structures. optB88-vdW is close kin to rev-vdW-DF2, so their agreement shows little, and RPBE has no dispersion, so it binds large fragments too weakly. A star marks what is adsorbed. Each fragment is alone in its cell on a clean face, where a film that grows is crowded and rough. Energies are electronic, with no zero-point energy unless they say so. The slab is Ti54Si36, with its lowest 48 atoms held, in a cell of 1.44 nm² by 27.5 Å, with a dipole correction. Its k-mesh is 2×2 shifted for structures and 3×3 shifted for energies, which are extrapolated from a Gaussian smearing of 0.2 eV. Each energy had a search for lower electronic states. rev-vdW-DF2's also tested for a magnet, and the other methods have spin only where it found one. Wavenumbers are with the slab held still, so by the reduced mass the stretch of a bond to one of its atoms is too low, by up to about half where that atom is much the lighter. Reactants and products are each at their lowest found, and apart, from runs that aren't among those timed here. For a metal complex that any cycle doses, a whole silane, H2, O2, O3 and N2O, that is only among the forms in which it lands from the gas. Free molecules and solids were relaxed in rev-vdW-DF2 too, in cells and meshes of their own, and each method has one cutoff for them and the slab. Atoms count as bonded within 1.22 times the sum of their covalent radii plus 0.1 Å, and hollows of different stacking aren't told apart.", "search": "The learned potential PET-MAD began 18 scans and 40 guesses with the bonds half made, and refined the lowest, which it also tried at 24 other places. Another learned potential climbed from 32 copies of the lowest tops. DFT tried 1 of the lowest paths, and a lower one may exist. Moves between sites and conformers are taken to be faster than the step. One calculator jumped between all these structures, which is the likely cause of any warning on its trajectory's energy.", "known_errors": ["Against 15 barriers of small molecules on Ru, Rh, Ir and NiAl, derived from measurements (three are those of functionals that match molecular beams, one of them RPBE), the mean absolute error was 0.41 eV (46% of the mean size) in rev-vdW-DF2, 0.50 (55%) in r²SCAN+rVV10, 0.35 (39%) in optB88-vdW and 0.16 (18%) in RPBE. On average rev-vdW-DF2 put the 7 from the gas 0.56 eV (77%) too low, the 5 splittings on the surface 0.29 eV (31%) too low and the 3 recombinations 0.28 eV (22%) too high. In rev-vdW-DF2, 29 differences between them of over 0.2 eV (0.87 on average) were 58% off, and 86% had the right sign. So rev-vdW-DF2 missed our pass mark (0.2 eV and 25%, with differences under 50% off and 85% right in sign). RPBE met it. Trends between faces are barely tested. No measured case had a halogen, a precursor or a large ligand, or was on Mo or a silicide.", "A random 162 steps were searched again on PET-MAD alone, about three times as hard and from another seed. In rev-vdW-DF2 its top was over 0.1 eV lower (about 14% of a typical barrier) in 24, and that much higher in 11. Only 10 of the lower ones were converged saddles that lead to the products, and those were at most 0.5 eV lower.", "As a test of the program alone, VASP made r²SCAN+rVV10 single points on the same structures for 1099 steps of smaller fragments without spin. Its barriers differed from our DFT code's by a mean 0.004 eV (0.6% of their mean size), and by at most 0.03."], "outcome": "On the lowest proposed path DFT couldn't converge this step's saddle, so the barrier is only an estimate, which may be too high or too low. The top is no stationary point: DFT relaxed it with its reacting coordinates held where PET-MAD's path was highest, and with springs on any other bond within the adsorbate that was about to part. Its distances from the slab were held too, as a first relaxation slid away from that point or was otherwise unsound. ", "reaction_energy_eV": {"rev-vdW-DF2": -2.57, "r²SCAN+rVV10": -2.58, "optB88-vdW": -2.51, "RPBE": -2.1, "range": "0.48 eV, 20% of their mean size (0.07 eV without RPBE)", "signs": "agree"}, "in_rev-vdW-DF2": {"apart": {"cyclo[CH(SiCl3)CHCHCHCH]*": "C to 1 Ti (×2); H to 1 Ti; C to 1 Si and 1 Ti; C to 2 Ti (×2)", "(Cp)*": "C to 2 Ti (×2); C to 1 Ti (×3)", "SiCl3*": "Cl to 1 Ti (×3); Si to 3 Ti"}, "at_the_top": {"bonds_to_the_slab_Å": {"Cl3–Ti(s)": [2.46], "Cl4–Ti(s)": [2.48], "C9–Ti(s)": [2.31], "C11–Ti(s)": [2.37, 2.42, 2.45], "H12–Ti(s)": [2.09], "C13–Ti(s)": [2.11]}, "own_bonds_Å": {"Cl1–Si2": 2.13, "Si2–Cl3": 2.59, "Si2–Cl4": 2.36, "Si2–C5": 2.0, "C5–C7": 1.47, "C7–C9": 1.38, "C9–C11": 1.49, "C5–C13": 1.5, "C11–C13": 1.51}, "bader_charge_e": -1.63, "bader_charges_e": {"Cl1": -0.72, "Si2": 1.68, "Cl3": -0.61, "Cl4": -0.67, "C5": -0.5, "C7": -0.02, "C9": -0.21, "C11": -0.46, "C13": -0.3}, "work_function_eV": {"clean": 4.54, "with_it": 4.8}, "d_band_centre_of_the_bonded_atoms_when_clean_eV": 0.95, "moment_of_the_cell_μB": {"clean": 2.07, "with_it": 1.32}, "largest_move_of_a_slab_atom_Å": 0.24, "wavenumbers_cm-1": "80i 5i 60 67 76 87 102 129 136 177 188 204 239 287 301 311 367 427 477 568 653 704 737 795 846 877 882 913 997 1012 1062 1080 1111 1192 1215 1311 1433 2563 2897 2999 3003 3107", "structure_Å": "Cl1 0.00 0.00 4.80; Si2 0.25 0.40 2.72; Cl3 0.54 -2.15 2.40; Cl4 -1.98 1.09 2.45; C5 1.34 2.06 2.94; H6 1.63 1.82 3.98; C7 0.64 3.35 2.91; H8 -0.28 3.56 3.46; C9 1.36 4.29 2.20; H10 1.17 5.37 2.25; C11 2.56 3.68 1.56; H12 3.52 4.24 1.83; C13 2.52 2.25 2.02; H14 3.47 1.80 2.34; Ti(s) 0.85 -2.76 0.03; Ti(s) -2.30 0.94 -0.01; Ti(s) 0.96 4.58 -0.06; Ti(s) 2.54 1.96 -0.06; Ti(s) 4.00 4.57 -0.18"}}, "notes": ["cyclo[CH(SiCl3)CHCHCHCH]* is taken as it lands from the gas, with no full bond from its Si to the slab. A form with one may be much lower, and may be the one in which it lands on another face.", "Past the top further bonds part, to give (Cp)* + SiCl* + 2 Cl*, so the path doesn't end at the equation's products, and any backward rate follows only from detailed balance."], "doubts": ["Some of these results are doubtful; see the notes after them."], "notes_on_the_results": {"doubts": ["cyclo[CH(SiCl3)CHCHCHCH]* has no spin in r²SCAN+rVV10, which would make the slab a stronger magnet. Its energy includes rev-vdW-DF2's change with spin less the clean slab's, of -0.01 eV.", "cyclo[CH(SiCl3)CHCHCHCH]* had the program's warning on its electronic state: unconfirmed state.", "(Cp)* has no spin in r²SCAN+rVV10, which would make the slab a stronger magnet. Its energy includes rev-vdW-DF2's change with spin less the clean slab's, of -0.02 eV.", "(Cp)* had the program's warning on its electronic state: unconfirmed state.", "SiCl3* has no spin in r²SCAN+rVV10, which would make the slab a stronger magnet. Its energy includes rev-vdW-DF2's change with spin less the clean slab's, of -0.01 eV.", "SiCl3* had the program's warning on its electronic state: unconfirmed state.", "The top has no spin in r²SCAN+rVV10, which would make the slab a stronger magnet. Its energy includes rev-vdW-DF2's change with spin less the clean slab's, of -0.04 eV.", "The top had the program's warning on its electronic state: unconfirmed state."]}, "run_times": ["a search for a fragment's poses with the learned potential PET-MAD (104 atoms): 1,471 s on 16 vCPUs (AMD EPYC).", "a search for a step's saddles with the learned potential PET-MAD (104 atoms): 2,609 s on 16 vCPUs (AMD EPYC).", "rev-vdW-DF2 search for a saddle and its ends in our DFT code, with the learned potential PET-MAD choosing the steps (104 atoms): 13,312 s on 16 vCPUs (AMD EPYC).", "rev-vdW-DF2 relaxation of a slab in our DFT code (90 atoms): 360 s on 16 vCPUs (AMD EPYC).", "rev-vdW-DF2 single point on a slab in our DFT code, with a search for lower electronic states, 4 runs (90 to 104 atoms): 47 to 3,225 s each on 16 vCPUs (AMD EPYC).", "r²SCAN+rVV10 single point on a slab in our DFT code, with a search for lower electronic states, 2 runs (90 to 104 atoms): 168 to 218 s each on 16 vCPUs (AMD EPYC).", "optB88-vdW single point on a slab in our DFT code, with a search for lower electronic states (90 atoms): 2,312 s on 16 vCPUs (Intel Xeon).", "RPBE single point on a slab in our DFT code, with a search for lower electronic states (90 atoms): 973 s on 16 vCPUs (AMD EPYC).", "searches for saddles and their ends with a learned potential, and not DFT (104 atoms): 28 s on one shared H100.", "rev-vdW-DF2 relaxation of a held top in our DFT code, with the learned potential PET-MAD choosing the steps (104 atoms): 361 s on 16 vCPUs (AMD EPYC).", "rev-vdW-DF2 single point on a slab in our DFT code, with a search for lower electronic states (104 atoms): 595 s on 32 vCPUs (AMD EPYC).", "optB88-vdW single point on a slab in our DFT code, with a search for lower electronic states (104 atoms): 1,071 s on 32 vCPUs (Intel Xeon).", "RPBE single point on a slab in our DFT code, with a search for lower electronic states (104 atoms): 653 s on 32 vCPUs (AMD EPYC).", "rev-vdW-DF2 force constants of an adsorbate by finite differences in our DFT code, 3 runs (104 atoms): 1,958 to 3,391 s each on 16 vCPUs (AMD EPYC, Intel Xeon)."]}